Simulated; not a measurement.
{"formula": "TiTaO4", "space_group": "Cmm2", "property": "magnetic ordering temperature, exchange couplings and magnons", "method": {"name": "r²SCAN+U (U = 1.4 eV on Ti) fit to collinear orders' energies, with a classical Monte Carlo", "program": "The DFT code and UppASD 6.0.2", "known_error": "On oxides and fluorides with a U it was mostly too low, and came within a quarter of the measured ordering temperature for 7 of 9 in our first test but only 1 of 11 in a second, where it gave 0.1 to 2 times the measured one, and it was far too high for a ferromagnetic iodide."}, "notes": ["These values belong to the calculated collinear order, which may well not be the real one, and another order would have others.", "The couplings are from the energies of collinear orders, with the relaxed crystal held. 26 runs were made, in cells of up to 36 atoms. The k-meshes have 50 to 108 points.", "The model leaves out anisotropy, which can hold a collinear order against a small gain.", "The Curie–Weiss temperature is much rougher than an ordering temperature, and can have the wrong sign where couplings compete.", "A coupling's neighbours are the number of such pairs that an atom of its first site has, on average.", "With the same couplings, quantum spins S would have mean-field and Curie–Weiss temperatures (S + 1)/S times as large as these classical ones.", "With a U the couplings and magnons may still be too strong. Classical spins order too low, which can hide that in the temperature.", "An element's sites are numbered as they come in the structure.", "The values leave out spin–orbit coupling.", "The remaining notes are on the crystal's structure and ground state.", "r²SCAN+U can choose the wrong magnetic order, or give one to a crystal that really has none.", "A U can give moments to a compound with one d electron that really has none, as it does the metal SrVO₃, and VO₂, whose ions really pair."], "caution": "Some of these results are doubtful; see the notes after them.", "structure": {"cell": {"a": 6.649, "b": 6.706, "c": 9.225}, "sites": [["Ti", "2a", 0, 0, 0], ["Ti", "2a", 0, 0, 0.3238], ["Ti", "2b", 0, 0.5, 0.4941], ["Ta", "2a", 0, 0, 0.6552], ["Ta", "2b", 0, 0.5, 0.1708], ["Ta", "2b", 0, 0.5, 0.8311], ["O", "4d", 0.1999, 0, 0.8224], ["O", "4d", 0.2003, 0, 0.5033], ["O", "4d", 0.2051, 0, 0.1549], ["O", "4e", 0, 0.2991, 0.3221], ["O", "4e", 0, 0.2977, 0.6703], ["O", "4e", 0, 0.3103, 0.9923]], "relaxed_in": "r²SCAN+U (U = 1.4 eV on Ti)", "starting_structure": "a guess, made by putting other elements into another crystal's structure, and relaxing or resizing it with learned potentials"}, "values": {"neel_temperature_K": null, "mean_field_temperature_K": null, "curie_weiss_temperature_K": 32, "model_keeps_the_order": false, "magnon_bandwidth_meV": null, "mean_spins_with_what_they_induce_μB": {"Ti1": 1.0, "Ti2": 1.0, "Ti3": 1.0}, "chief_couplings": [{"pair": "Ti1–Ti2", "distance_Å": 2.99, "neighbours": 1, "spins": "parallel", "J_meV": 7.81}, {"pair": "Ti1–Ti2", "distance_Å": 5.59, "neighbours": 4, "spins": "half opposed", "J_meV": 0.16}, {"pair": "Ti1–Ti2", "distance_Å": 6.24, "neighbours": 1, "spins": "opposed", "J_meV": 0.3}, {"pair": "Ti1–Ti2", "distance_Å": 7.29, "neighbours": 2, "spins": "opposed", "J_meV": 0.31}, {"pair": "Ti2–Ti3", "distance_Å": 3.68, "neighbours": 2, "spins": "half opposed", "J_meV": 2.18}, {"pair": "Ti2–Ti3", "distance_Å": 3.7, "neighbours": 2, "spins": "half opposed", "J_meV": 2.33}, {"pair": "Ti1–Ti1", "distance_Å": 4.72, "neighbours": 4, "spins": "half opposed", "J_meV": 0.14}, {"pair": "Ti1–Ti1", "distance_Å": 6.65, "neighbours": 2, "spins": "opposed", "J_meV": -2.91}, {"pair": "Ti1–Ti3", "distance_Å": 5.64, "neighbours": 2, "spins": "half opposed", "J_meV": 0.28}, {"pair": "Ti1–Ti3", "distance_Å": 5.66, "neighbours": 2, "spins": "half opposed", "J_meV": 0.18}, {"pair": "Ti1–Ti3", "distance_Å": 5.73, "neighbours": 2, "spins": "half opposed", "J_meV": 0.17}, {"pair": "Ti1–Ti3", "distance_Å": 5.75, "neighbours": 2, "spins": "half opposed", "J_meV": -0.2}, {"pair": "Ti2–Ti2", "distance_Å": 6.65, "neighbours": 2, "spins": "opposed", "J_meV": -1.8}, {"pair": "Ti3–Ti3", "distance_Å": 6.65, "neighbours": 2, "spins": "opposed", "J_meV": -2.23}]}, "ground_state": {"method": "r²SCAN+U", "program": "dft", "energy_above_hull_meV_per_atom": 9, "magnetic_order": "antiferromagnetic", "kind_of_order_is_decided_in_this_method": false}, "notes_on_the_results": {"notes": ["They are fitted to E = −Σ J e·e over pairs of unit vectors, so a positive J favours parallel spins. There are 16 couplings, out to 7.3 Å, which take in those of longer bonds. Of the couplings, 2 are too small to tell from none, and taken as none. The fit has no separate term for 3 bonds within that reach. The fit misses the energies by 0.09 meV per spin, where those energies span 13 meV per spin.", "All of one atom's couplings add up to: Ti1 +12.7, Ti2 +10.5, Ti3 +4.46 meV. In such a sum each counts as positive where it favours this order. In the model, parallel spins lie 0.41 meV per spin above this order, with the structure held.", "Cooled in UppASD, the model ends in a spiral or canted state, 2.0 meV per spin below this order. That gain is 30.4% of the cooled state's energy. In that state the Ti2–Ti3 pairs at 3.68 Å that are opposed in this order have a mean cosine of +0.21, and the Ti2–Ti3 pairs at 3.70 Å that are opposed in this order have a mean cosine of +1.00.", "In a classical Monte Carlo (UppASD) the cooled state orders at 19 K, against 53 K in mean field. Since that state isn't the collinear order that was calculated, neither of its temperatures is given as a value. In one direction its order has next to no stiffness, since its layers or chains are hardly coupled or since couplings cancel, and a lone layer or chain of such spins never quite orders. So the Monte Carlo's figure is only an estimate: the temperature at which the order spreads across the finite sample that was simulated, or across one of its layers. Whether and where the real crystal orders would depend on its anisotropy and on quantum fluctuations, which are left out.", "The remaining notes are on the crystal's structure and ground state.", "The crystal lies 9 meV per atom above another structure of this formula, one from the Materials Project in space group I4_1md.", "The magnetic order is undecided, since the lowest states are too close to rank with confidence.", "The gap depends on the order: in r²SCAN+U and on the same k-points, another state, with a net moment of 1.0 μB per formula unit, has a gap that is 0.29 eV narrower."]}, "run_times": {"this_property": ["r²SCAN+U single point, 22 runs (36 atoms, spin-polarised): from 23 s to 71 s (both of those: 54 k-points) on 16 vCPUs (AMD EPYC), summing to 14 min.", "r²SCAN+U single point, 4 runs (18 atoms, 108 k-points, spin-polarised): 31 to 35 s each on 4 vCPUs (AMD EPYC), summing to 2.2 min.", "UppASD, classical Heisenberg Monte Carlo temperature scan with the model's ground state (6 spins and 50 couplings per cell, supercells of some thousands of spins): 63 s on 16 vCPUs (Intel Xeon).", "Together these used 4.3 vCPU-hours."]}}